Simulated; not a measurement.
{"material": "amorphous SiO₂/largely crystalline HfO₂ with an oxide layer of 75% Ra and 25% Ta", "family": "dipole layers between amorphous silica and largely crystalline hafnia", "design": {"dopant": "Ra", "codopant": "Ta", "share": 25}, "added_cations_1e14_per_cm2": {"Ra": 5.44, "Ta": 1.81}, "method": "Learned potentials made this structure. NEP89 quenched the two films, and PET-MAD relaxed them, and then, with every mass set to 25 u, melted the middle of the stack at 5000 K, held it at 3200 K for 4.5 ps, cooled it to 1400 K in 9 ps and then to 100 K, and relaxed it. r²SCAN at 500 eV (PAW, Γ point, dipole correction) then relaxed it for up to 12 steps, towards 0.12 eV/Å. Atoms tagged 0 stayed where the potentials put them, and those tagged 2 moved as one body. The undoped stacks' and crystalline oxides' values were calculated beforehand in the DFT code, with the same PAW files. A threshold shift is the vacuum step of a blank, which is the same stack with a layer of HfO₂, less this stack's.", "check_against_measurements": "This method missed its check: for six elements, differences between mean shifts were 0.32 V off, where 0.25 was allowed and predicting no change gives 0.44. That supports a large change's direction, and not its size. The other quantities are unchecked. No measured shift was compared for Ra.", "limits": "There is no silicon channel, gate metal or fixed charge, and the layer was put at the interface by hand. The potentials have no explicit long-range electrostatics. PET-MAD's energies favour large dipoles more than r²SCAN's do, so it probably exaggerates differences between layers. The slab's free faces can set its gap. The melt's height is fixed by an assumed volume for each oxide, which the added thickness mostly repeats.", "note": "This is one small glass. Its step scatters from glass to glass by 0.6 to 1.2 V, depending on the layer, so only the mean of many is a prediction. A state's shares are as the DFT code divides it among the atoms, and another division would give other shares.", "zero_of_the_shifts": "The blank only adds HfO₂ to HfO₂, which should shift nothing, yet its vacuum step lies 0.26 ± 0.05 V from that of the stack with no layer, for an unknown cause. So the zero of these shifts is unsure by about that much, and those from the blank were mostly more negative than the measured ones.", "threshold_shift_of_all_cells_V": {"mean": -0.951, "standard_error": 0.089, "cells": 128, "mean_from_the_stack_with_no_layer": -0.686}, "r2SCAN": {"vacuum_step_hafnia_less_silica_eV": -0.416, "slab_gap_eV": 3.961, "highest_filled_state_shares": {"O": 0.92, "Si": 0.0, "Hf": 0.04, "Ra": 0.03, "Ta": 0.0}, "lowest_empty_state_shares": {"O": 0.6, "Si": 0.03, "Hf": 0.11, "Ra": 0.24, "Ta": 0.02}, "threshold_shift_V": -1.228, "largest_force_left_eV_per_angstrom": 0.087, "dopants": {"Ra": {"effective_coordination_number": 5.71, "oxygen_bond_angstrom": 2.759, "share_of_its_oxygens_on_Si": 0.0, "share_of_its_oxygens_on_Hf": 0.93}, "Ta": {"effective_coordination_number": 4.55, "oxygen_bond_angstrom": 1.913, "share_of_its_oxygens_on_Si": 0.22, "share_of_its_oxygens_on_Hf": 0.56}}, "Si_O_Si_bridges": 47, "oxygens_on_one_Si": 2, "O_O_bonds": 0}, "structure_from_the_learned_potentials": {"cell_angstrom": [10.5, 10.5, 30.0], "elements": "O Si Si O O Si Si O O Si O O Si O O O O O Si O O O O O O O O O Si O O Si O O O Si Si O O O Si O O O Si O O Si O O Si Si Si O Si O O O O Si O O Si Si Si O Si Si O O O O O O Hf O Hf Hf O O O O Hf Hf O Hf O O O O O O Hf Hf O O Hf Hf O O Hf O O Hf Hf O O O O Hf Hf O O Hf O O Hf O O O O O Hf O O Hf O Hf O Hf O O O O Hf O O O Hf O O O O Hf O O O Ra O Ra Ra O Ra O Ta Ra O O O Ra O Ta O", "tags": "0111010000010110100011110101010100000000111101111010001110010101110110011122112221212211122212112211221222211112112111221212121112222212112211211111111111111111111", "positions_angstrom": [[0.079, 10.281, 7.648], [8.436, 3.261, 11.277], [6.88, 5.565, 10.759], [1.399, 3.622, 9.765], [1.404, 2.57, 7.444], [6.6, 3.201, 9.067], [5.028, 10.358, 7.012], [2.867, 2.865, 5.334], [10.083, 4.404, 7.668], [9.795, 4.608, 6.056], [2.537, 8.238, 8.416], [7.937, 2.716, 9.854], [1.362, 2.436, 5.823], [8.986, 8.55, 11.643], [4.425, 0.196, 10.944], [9.0, 10.304, 5.489], [7.797, 6.799, 10.248], [5.268, 10.115, 8.591], [1.043, 3.939, 8.244], [8.203, 4.44, 5.705], [8.653, 9.134, 9.116], [5.617, 6.227, 11.541], [0.947, 2.226, 11.853], [0.674, 8.916, 10.166], [4.459, 1.349, 6.709], [0.259, 10.306, 12.35], [0.972, 0.906, 5.432], [4.368, 8.146, 10.178], [0.024, 10.211, 6.01], [9.773, 4.124, 11.057], [4.045, 9.175, 6.479], [5.099, 1.66, 11.229], [6.815, 3.069, 7.488], [0.403, 8.743, 5.489], [2.076, 5.134, 7.849], [9.358, 0.05, 8.7], [3.682, 5.298, 8.071], [0.218, 3.483, 5.296], [10.279, 6.094, 5.606], [7.656, 1.917, 5.369], [4.281, 6.668, 10.766], [2.91, 10.058, 16.957], [7.43, 4.429, 11.807], [1.401, 4.904, 12.156], [0.621, 7.326, 6.229], [3.877, 5.561, 9.676], [6.446, 1.343, 12.072], [5.158, 9.548, 10.086], [6.611, 9.189, 10.707], [2.228, 7.192, 6.019], [0.057, 8.829, 11.683], [4.264, 2.882, 6.18], [7.805, 0.562, 6.234], [8.265, 0.832, 7.779], [10.254, 1.155, 11.597], [5.405, 2.361, 9.777], [6.445, 4.79, 9.408], [6.435, 10.212, 6.23], [4.238, 3.925, 7.437], [1.573, 6.419, 11.65], [4.31, 6.599, 7.317], [1.265, 6.505, 10.076], [3.308, 7.849, 7.027], [0.81, 3.713, 11.237], [1.134, 7.8, 9.069], [9.89, 0.833, 10.041], [7.058, 3.302, 5.917], [7.98, 8.41, 10.393], [3.156, 6.763, 11.985], [5.545, 3.432, 5.3], [0.199, 7.421, 7.814], [8.927, 1.972, 12.211], [9.569, 7.217, 21.075], [8.24, 10.076, 13.817], [4.252, 3.785, 23.179], [0.37, 3.788, 24.653], [5.03, 8.911, 20.565], [2.191, 10.306, 15.146], [5.667, 5.54, 22.696], [3.138, 5.534, 22.89], [2.812, 0.283, 24.701], [0.528, 9.081, 15.041], [6.915, 2.034, 24.279], [0.071, 5.536, 20.466], [8.389, 5.535, 22.891], [6.916, 9.033, 24.279], [9.803, 5.63, 18.698], [1.767, 6.762, 20.47], [8.37, 1.743, 15.222], [8.061, 7.283, 24.703], [5.621, 3.788, 24.651], [5.664, 2.038, 22.693], [3.806, 5.2, 16.929], [1.667, 9.032, 24.28], [4.921, 6.425, 15.657], [9.452, 3.796, 21.101], [1.666, 5.534, 24.281], [4.253, 7.285, 23.18], [3.281, 8.955, 19.585], [3.338, 8.676, 14.506], [1.666, 2.034, 24.279], [0.37, 0.287, 24.652], [2.307, 5.155, 18.244], [9.503, 3.785, 23.179], [9.502, 7.286, 23.179], [0.37, 7.289, 24.655], [0.416, 2.038, 22.695], [4.603, 1.37, 18.693], [9.652, 0.634, 21.116], [9.499, 10.349, 15.391], [3.217, 5.304, 20.08], [3.139, 9.034, 22.891], [4.304, 3.767, 20.99], [3.512, 6.711, 14.304], [8.062, 0.283, 24.702], [4.798, 5.419, 18.662], [8.337, 2.125, 20.526], [1.781, 1.976, 18.692], [2.811, 7.281, 24.704], [3.138, 2.036, 22.89], [6.236, 8.375, 19.178], [8.388, 9.035, 22.891], [2.889, 0.361, 18.774], [2.812, 3.784, 24.704], [5.896, 0.405, 15.06], [9.502, 0.285, 23.178], [4.39, 0.287, 21.112], [5.282, 2.005, 20.485], [6.917, 0.712, 20.393], [4.251, 0.285, 23.178], [5.62, 0.289, 24.652], [0.417, 5.539, 22.696], [8.388, 2.036, 22.889], [5.62, 7.288, 24.654], [1.512, 8.818, 20.747], [0.416, 9.038, 22.695], [0.602, 1.016, 15.767], [2.32, 6.075, 15.697], [6.917, 5.534, 24.28], [5.667, 9.038, 22.696], [4.408, 7.072, 21.063], [6.796, 3.216, 19.759], [8.062, 3.784, 24.703], [0.783, 2.074, 20.472], [1.849, 0.382, 20.7], [6.02, 2.88, 14.265], [0.78, 7.582, 12.452], [6.414, 2.489, 16.971], [4.083, 3.433, 16.152], [6.917, 5.783, 20.267], [5.733, 8.775, 16.5], [3.633, 4.725, 13.759], [0.618, 7.434, 17.151], [9.651, 2.133, 19.064], [7.126, 1.09, 13.892], [0.478, 3.277, 16.954], [1.574, 4.013, 20.544], [3.034, 1.505, 14.436], [0.673, 9.141, 19.086], [8.644, 9.32, 19.472], [4.157, 2.581, 12.143], [4.161, 2.986, 14.051], [8.604, 9.467, 16.858]]}, "structure_after_r2SCAN": {"cell_angstrom": [10.5, 10.5, 30.0], "elements": "O Si Si O O Si Si O O Si O O Si O O O O O Si O O O O O O O O O Si O O Si O O O Si Si O O O Si O O O Si O O Si O O Si Si Si O Si O O O O Si O O Si Si Si O Si Si O O O O O O Hf O Hf Hf O O O O Hf Hf O Hf O O O O O O Hf Hf O O Hf Hf O O Hf O O Hf Hf O O O O Hf Hf O O Hf O O Hf O O O O O Hf O O Hf O Hf O Hf O O O O Hf O O O Hf O O O O Hf O O O Ra O Ra Ra O Ra O Ta Ra O O O Ra O Ta O", "tags": "0111010000010110100011110101010100000000111101111010001110010101110110011122112221212211122212112211221222211112112111221212121112222212112211211111111111111111111", "positions_angstrom": [[0.079, 10.281, 7.648], [8.436, 3.271, 11.258], [6.877, 5.59, 10.74], [1.416, 3.623, 9.754], [1.404, 2.57, 7.444], [6.586, 3.22, 9.071], [5.028, 10.358, 7.012], [2.867, 2.865, 5.334], [10.083, 4.404, 7.668], [9.795, 4.608, 6.056], [2.537, 8.238, 8.416], [7.928, 2.728, 9.836], [1.362, 2.436, 5.823], [8.98, 8.572, 11.645], [4.437, 0.257, 10.959], [9.0, 10.304, 5.489], [7.782, 6.835, 10.232], [5.268, 10.115, 8.591], [1.043, 3.939, 8.244], [8.203, 4.44, 5.705], [8.652, 9.139, 9.109], [5.615, 6.244, 11.517], [0.954, 2.23, 11.829], [0.67, 8.912, 10.167], [4.459, 1.349, 6.709], [0.254, 10.321, 12.323], [0.972, 0.906, 5.432], [4.39, 8.182, 10.176], [0.024, 10.211, 6.01], [9.779, 4.124, 11.008], [4.045, 9.175, 6.479], [5.073, 1.746, 11.262], [6.815, 3.069, 7.488], [0.403, 8.743, 5.489], [2.076, 5.134, 7.849], [9.358, 0.05, 8.7], [3.682, 5.298, 8.071], [0.218, 3.483, 5.296], [10.279, 6.094, 5.606], [7.656, 1.917, 5.369], [4.275, 6.703, 10.765], [2.912, 10.092, 16.94], [7.451, 4.462, 11.776], [1.388, 4.911, 12.146], [0.621, 7.326, 6.229], [3.875, 5.592, 9.664], [6.438, 1.484, 12.089], [5.16, 9.599, 10.112], [6.622, 9.245, 10.714], [2.228, 7.192, 6.019], [0.054, 8.835, 11.693], [4.264, 2.882, 6.18], [7.805, 0.562, 6.234], [8.265, 0.832, 7.779], [10.252, 1.171, 11.58], [5.38, 2.405, 9.772], [6.456, 4.817, 9.379], [6.435, 10.212, 6.23], [4.238, 3.925, 7.437], [1.568, 6.424, 11.64], [4.31, 6.599, 7.317], [1.246, 6.495, 10.062], [3.308, 7.849, 7.027], [0.816, 3.716, 11.224], [1.133, 7.798, 9.076], [9.895, 0.848, 10.018], [7.058, 3.302, 5.917], [7.971, 8.438, 10.401], [3.13, 6.812, 11.943], [5.545, 3.432, 5.3], [0.199, 7.421, 7.814], [8.944, 1.998, 12.183], [9.634, 7.219, 21.132], [8.188, 10.184, 13.802], [4.292, 3.761, 23.242], [0.41, 3.764, 24.717], [5.042, 8.883, 20.622], [2.163, 10.386, 15.147], [5.707, 5.516, 22.759], [3.178, 5.511, 22.954], [2.852, 0.26, 24.765], [0.503, 9.161, 14.977], [6.955, 2.01, 24.343], [0.088, 5.517, 20.509], [8.429, 5.511, 22.954], [6.956, 9.01, 24.343], [9.696, 5.549, 18.787], [1.794, 6.743, 20.556], [8.302, 1.827, 15.281], [8.101, 7.259, 24.766], [5.661, 3.764, 24.714], [5.704, 2.014, 22.757], [3.683, 5.283, 16.992], [1.707, 9.008, 24.344], [4.794, 6.574, 15.79], [9.466, 3.777, 21.165], [1.706, 5.51, 24.345], [4.293, 7.261, 23.244], [3.307, 8.968, 19.652], [3.302, 8.786, 14.427], [1.706, 2.01, 24.342], [0.41, 0.264, 24.716], [2.21, 5.255, 18.326], [9.543, 3.761, 23.242], [9.542, 7.262, 23.243], [0.41, 7.265, 24.719], [0.456, 2.015, 22.759], [4.577, 1.318, 18.745], [9.667, 0.612, 21.182], [9.482, 10.408, 15.373], [3.228, 5.277, 20.146], [3.179, 9.01, 22.954], [4.319, 3.737, 21.056], [3.438, 6.824, 14.392], [8.102, 0.26, 24.765], [4.749, 5.314, 18.683], [8.327, 2.1, 20.598], [1.74, 1.956, 18.722], [2.851, 7.258, 24.767], [3.178, 2.013, 22.953], [6.235, 8.352, 19.236], [8.428, 9.012, 22.954], [2.829, 0.336, 18.779], [2.852, 3.76, 24.768], [5.818, 0.479, 15.083], [9.542, 0.262, 23.241], [4.412, 0.261, 21.202], [5.281, 1.96, 20.528], [6.917, 0.671, 20.458], [4.291, 0.262, 23.242], [5.66, 0.265, 24.715], [0.457, 5.515, 22.76], [8.428, 2.012, 22.953], [5.66, 7.264, 24.718], [1.514, 8.781, 20.756], [0.456, 9.014, 22.758], [0.576, 1.084, 15.774], [2.2, 6.165, 15.714], [6.957, 5.51, 24.344], [5.707, 9.014, 22.76], [4.437, 7.045, 21.123], [6.792, 3.158, 19.79], [8.102, 3.76, 24.767], [0.777, 2.038, 20.507], [1.851, 0.362, 20.735], [5.948, 2.982, 14.296], [0.744, 7.563, 12.443], [6.32, 2.619, 17.06], [3.959, 3.552, 16.129], [6.944, 5.746, 20.313], [5.68, 8.914, 16.619], [3.646, 4.874, 13.733], [0.358, 7.418, 17.117], [9.612, 2.08, 19.123], [7.057, 1.178, 13.967], [0.343, 3.333, 17.048], [1.581, 3.988, 20.589], [3.007, 1.588, 14.402], [0.737, 9.12, 19.073], [8.65, 9.313, 19.495], [4.117, 2.687, 12.128], [4.101, 3.109, 14.079], [8.628, 9.438, 16.803]]}, "run_times": ["melt and quench of 2 cells with the learned potential PET-MAD, 64 runs (163 atoms): 2,093 to 5,482 s each on 4 vCPUs (AMD EPYC, Intel Xeon).", "r²SCAN relaxation, 128 runs (163 atoms): 359 to 2,235 s each on 16 vCPUs (AMD EPYC, Intel Xeon).", "HSE06 single point, 4 runs (163 atoms): 521 to 1,198 s each on 16 vCPUs (AMD EPYC, Intel Xeon)."]}